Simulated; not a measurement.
{"formula": "Cu2PuO2(PO4)2", "space_group": "C2/m", "property": "magnetic ordering temperature, exchange couplings and magnons", "method": {"name": "r²SCAN+U (U = 3 eV on Cu) fit to collinear orders' energies, with a classical Monte Carlo", "program": "The DFT code and UppASD 6.0.2", "known_error": "Our tests had too few crystals with such spins to give its error."}, "notes": ["These values belong to the calculated collinear order, which may well not be the real one, and another order would have others.", "The Curie–Weiss temperature is much rougher than an ordering temperature, and can have the wrong sign where couplings compete.", "With a U the couplings and magnons may still be too strong. Classical spins order too low, which can hide that in the temperature.", "The remaining notes are on the crystal's structure and ground state.", "A partly filled 5f shell has several states in r²SCAN, and a calculation can end in one that is up to 0.1 eV per atom above the lowest, with another gap and another ranking of the magnetic orders.", "r²SCAN puts the filled 5f levels of plutonium too high and the empty ones too low, so the real gap may be much wider than r²SCAN's, as it was by 1.5 to 2 eV in our tests of three dioxides.", "r²SCAN+U can choose the wrong magnetic order, or give one to a crystal that really has none."], "caution": "Some of these results are doubtful; see the notes after them.", "values": {"neel_temperature_K": null}, "structure": {"cell": {"a": 14.091, "b": 5.763, "c": 5.035, "beta": 106.64}, "sites": [["Cu", "4e", 0.25, 0.25, 0], ["Pu", "2c", 0, 0, 0.5], ["P", "4i", 0.3491, 0, 0.5786], ["O", "4i", 0.0879, 0, 0.8297], ["O", "4i", 0.2799, 0, 0.2732], ["O", "4i", 0.2804, 0, 0.7734], ["O", "8j", 0.0898, 0.2803, 0.3687]], "relaxed_in": "r²SCAN+U (U = 3 eV on Cu)", "starting_structure": "a guess, made by putting other elements into another crystal's structure, and relaxing or resizing it with learned potentials"}, "ground_state": {"method": "r²SCAN+U", "program": "dft", "energy_above_hull_meV_per_atom": 0, "magnetic_order": "antiferromagnetic"}, "notes_on_the_results": {"notes": ["Because of the f moments of Pu, none of the figures below is given as a value.", "The couplings are from the energies of collinear orders, with the relaxed crystal held. 21 runs were made, in cells of up to 30 atoms, of which 1 is left out, for moments that changed their sizes or directions. The k-meshes have 24 to 48 points.", "They are fitted to E = −Σ J e·e over pairs of unit vectors, so a positive J favours parallel spins. There are 12 couplings, out to 7.4 Å, which take in those of longer bonds. Of the couplings, 2 are too small to tell from none, and taken as none. The fit misses the energies by 0.00 meV per spin, where those energies span 6.8 meV per spin. The spins are Cu 1.0 and Pu 2.0 μB, by the orders' net moments. Spin–orbit coupling is left out, and the functional describes the f moments of Pu badly, so what follows may be far from the truth.", "The chief couplings in meV, each with the first atom's number of such neighbours and how their spins lie: Cu–Cu −1.17 (2 at 2.88 Å, opposed), −3.13 (2 at 5.04 Å, opposed), −0.39 (2 at 5.76 Å, parallel), +0.08 (4 at 5.80 Å, parallel); Cu–Pu −0.57 (2 at 3.97 Å, half opposed), −0.02 (2 at 5.09 Å, half opposed), −0.27 (2 at 5.69 Å, half opposed), +0.06 (2 at 6.52 Å, half opposed); Pu–Pu +0.07 (2 at 5.04 Å, opposed), +0.02 (2 at 5.76 Å, parallel).", "All of one atom's couplings add up to: Cu +8.12, Pu −0.10 meV. In such a sum each counts as positive where it favours this order. In the model, parallel spins lie 6.8 meV per spin above this order, with the structure held.", "Cooled in UppASD, the model ends in a spiral or canted state, 0.22 meV per spin below this order. That gain is 7.6% of the cooled state's energy. In that state the Cu–Pu pairs at 3.97 Å that are parallel in this order have a mean cosine of −0.20, and the Cu–Pu pairs at 3.97 Å that are opposed in this order have a mean cosine of −0.20.", "In a classical Monte Carlo (UppASD) the cooled state orders at 6.4 K, against 32 K in mean field. That state isn't the collinear order that was calculated. Many other orders have almost the same energy, and the order in which the simulated sample began may only be frozen in, so the Monte Carlo's figure is an upper bound. The Curie–Weiss temperature is −20 K for these classical spins.", "With the same couplings, quantum spins that all had one S would have mean-field and Curie–Weiss temperatures (S + 1)/S times as large as these classical ones. But the model's moments differ in size, and if the real spins do too, no such factor holds.", "The remaining notes are on the crystal's structure and ground state.", "The ground state's moments on plutonium are the spins alone, without the orbital moments that spin–orbit coupling brings. The real moments on plutonium, and their order, may be quite different, or they may vanish."]}, "run_times": {"this_property": ["r²SCAN+U single point, 19 runs (30 atoms, spin-polarised): from 41 s (30 k-points) to 2.5 min (24 k-points) on 16 vCPUs (Intel Xeon), summing to 25 min.", "r²SCAN+U single point, 2 runs (15 atoms, 48 k-points, spin-polarised): 68 to 69 s each on 4 vCPUs (Intel Xeon).", "UppASD, classical Heisenberg Monte Carlo temperature scan with the model's ground state (6 spins and 56 couplings per cell, supercells of some thousands of spins): 77 s on 16 vCPUs (Intel Xeon).", "Together these used 7.2 vCPU-hours."]}}